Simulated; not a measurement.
{"formula": "PbGaO(BO3)", "space_group": "Pnma", "property": "infrared spectrum", "method": {"name": "r²SCAN, from the harmonic vibrations at Γ and the Born charges", "program": "dft", "known_error": "In our tests of r²SCAN on 200 measured infrared and Raman lines of 41 crystals, half of the frequencies were within 1.6% and nine in ten within 7%, soft ones worst, but no intensity was compared with a measurement."}, "notes": ["By symmetry, the optical modes are 11Ag + 7B1g + 11B2g + 7B3g, seen in Raman spectra alone; 13B1u + 9B2u + 13B3u, seen in infrared spectra alone; and 10Au, seen in neither.", "Only a few kinds of bond are examined in naming a mode's motion, so it may also stretch others.", "The lines are at their harmonic, transverse frequencies. Stability away from Γ wasn't calculated. Intensities are areas, averaged over directions and for a mole of the formula as it's written. A relative one has the largest as 100, and is null where symmetry forbids the line. Brackets give the direction of the field that is absorbed. Only the main shares of the kinetic energy are given.", "The values leave out spin–orbit coupling.", "The remaining notes are on the crystal's structure and ground state.", "The gap in r²SCAN is typically 20 to 30% too narrow, by our tests.", "With spin–orbit coupling a gap in r²SCAN is usually too narrow, so it needn't be nearer the real one than the gap without."], "structure": {"cell": {"a": 7.093, "b": 5.902, "c": 8.223}, "sites": [["Pb", "4c", 0.0692, 0.25, 0.3599], ["Ga", "4a", 0, 0, 0], ["B", "4c", 0.2761, 0.25, 0.7634], ["O", "4c", 0.1748, 0.25, 0.9063], ["O", "4c", 0.4004, 0.25, 0.3845], ["O", "8d", 0.1716, 0.5474, 0.1924]], "relaxed_in": "r²SCAN", "starting_structure": "a measured one from the Crystallography Open Database"}, "values": {"infrared_active_lines": 35, "strongest_line_cm-1": 1235, "its_intensity_km_per_mol": 1858, "total_intensity_km_per_mol": 6104, "highest_polar_longitudinal_frequency_cm-1": 1341, "lines": [{"frequency_cm-1": 55, "symmetry": "Au", "relative_intensity": null, "raman_active": false, "kinetic_energy": "Pb 92%"}, {"frequency_cm-1": 56, "symmetry": "Ag", "relative_intensity": null, "raman_active": true, "kinetic_energy": "Pb 95%"}, {"frequency_cm-1": 71, "symmetry": "B2u (∥ b)", "relative_intensity": 0, "raman_active": false, "kinetic_energy": "Ga 59%, Pb 26%"}, {"frequency_cm-1": 72, "symmetry": "B1g", "relative_intensity": null, "raman_active": true, "kinetic_energy": "Pb 96%"}, {"frequency_cm-1": 74, "symmetry": "B3g", "relative_intensity": null, "raman_active": true, "kinetic_energy": "Pb 98%"}, {"frequency_cm-1": 79, "symmetry": "B3u (∥ a)", "relative_intensity": 1, "raman_active": false, "kinetic_energy": "Pb 84%"}, {"frequency_cm-1": 84, "symmetry": "B1u (∥ c)", "relative_intensity": 0, "raman_active": false, "kinetic_energy": "Pb 90%"}, {"frequency_cm-1": 96, "symmetry": "Au", "relative_intensity": null, "raman_active": false, "kinetic_energy": "Ga 92%"}, {"frequency_cm-1": 97, "symmetry": "B2g", "relative_intensity": null, "raman_active": true, "kinetic_energy": "Pb 90%"}, {"frequency_cm-1": 102, "symmetry": "Ag", "relative_intensity": null, "raman_active": true, "kinetic_energy": "Pb 80%, O 17%"}, {"frequency_cm-1": 103, "symmetry": "B3u (∥ a)", "relative_intensity": 5, "raman_active": false, "kinetic_energy": "Pb 42%, Ga 31%, O 23%"}, {"frequency_cm-1": 114, "symmetry": "B2g", "relative_intensity": null, "raman_active": true, "kinetic_energy": "Pb 98%"}, {"frequency_cm-1": 137, "symmetry": "B2u (∥ b)", "relative_intensity": 4, "raman_active": false, "kinetic_energy": "Ga 77%"}, {"frequency_cm-1": 140, "symmetry": "B1u (∥ c)", "relative_intensity": 0, "raman_active": false, "kinetic_energy": "Ga 48%, O 43%"}, {"frequency_cm-1": 144, "symmetry": "Au", "relative_intensity": null, "raman_active": false, "kinetic_energy": "Ga 64%, O 35%"}, {"frequency_cm-1": 165, "symmetry": "B1u (∥ c)", "relative_intensity": 1, "raman_active": false, "kinetic_energy": "Ga 44%, Pb 31%, O 20%"}, {"frequency_cm-1": 171, "symmetry": "Ag", "relative_intensity": null, "raman_active": true, "kinetic_energy": "O 63%, Pb 24%", "motion": "shifts BO₃ groups"}, {"frequency_cm-1": 176, "symmetry": "B2u (∥ b)", "relative_intensity": 2, "raman_active": false, "kinetic_energy": "O 73%, Ga 24%", "motion": "turns BO₃ groups"}, {"frequency_cm-1": 195, "symmetry": "Au", "relative_intensity": null, "raman_active": false, "kinetic_energy": "Ga 82%"}, {"frequency_cm-1": 201, "symmetry": "B1g", "relative_intensity": null, "raman_active": true, "kinetic_energy": "O 93%", "motion": "turns BO₃ groups"}, {"frequency_cm-1": 202, "symmetry": "B3g", "relative_intensity": null, "raman_active": true, "kinetic_energy": "O 95%", "motion": "turns BO₃ groups"}, {"frequency_cm-1": 203, "symmetry": "B2g", "relative_intensity": null, "raman_active": true, "kinetic_energy": "O 90%", "motion": "turns BO₃ groups"}, {"frequency_cm-1": 206, "symmetry": "B2u (∥ b)", "relative_intensity": 1, "raman_active": false, "kinetic_energy": "Ga 78%, O 16%"}, {"frequency_cm-1": 235, "symmetry": "Au", "relative_intensity": null, "raman_active": false, "kinetic_energy": "O 71%, Ga 27%", "motion": "turns BO₃ groups"}, {"frequency_cm-1": 237, "symmetry": "B3u (∥ a)", "relative_intensity": 0, "raman_active": false, "kinetic_energy": "Ga 54%, O 30%"}, {"frequency_cm-1": 241, "symmetry": "B3u (∥ a)", "relative_intensity": 5, "raman_active": false, "kinetic_energy": "O 52%, Ga 35%", "motion": "shifts BO₃ groups"}, {"frequency_cm-1": 255, "symmetry": "B1u (∥ c)", "relative_intensity": 10, "raman_active": false, "kinetic_energy": "O 60%, Ga 24%", "motion": "shifts BO₃ groups"}, {"frequency_cm-1": 281, "symmetry": "B2g", "relative_intensity": null, "raman_active": true, "kinetic_energy": "O 81%, B 18%", "motion": "shifts BO₃ groups"}, {"frequency_cm-1": 282, "symmetry": "B3g", "relative_intensity": null, "raman_active": true, "kinetic_energy": "O 89%", "motion": "shifts BO₃ groups"}, {"frequency_cm-1": 286, "symmetry": "B1g", "relative_intensity": null, "raman_active": true, "kinetic_energy": "O 89%"}, {"frequency_cm-1": 293, "symmetry": "B3u (∥ a)", "relative_intensity": 23, "raman_active": false, "kinetic_energy": "Ga 48%, O 47%", "motion": "stretches Ga–O"}, {"frequency_cm-1": 301, "symmetry": "Ag", "relative_intensity": null, "raman_active": true, "kinetic_energy": "O 91%", "motion": "stretches Ga–O"}, {"frequency_cm-1": 302, "symmetry": "Au", "relative_intensity": null, "raman_active": false, "kinetic_energy": "O 79%, B 15%", "motion": "shifts BO₃ groups"}, {"frequency_cm-1": 307, "symmetry": "B1u (∥ c)", "relative_intensity": 9, "raman_active": false, "kinetic_energy": "Ga 51%, O 42%"}, {"frequency_cm-1": 308, "symmetry": "B2u (∥ b)", "relative_intensity": 27, "raman_active": false, "kinetic_energy": "O 68%, Ga 22%"}, {"frequency_cm-1": 311, "symmetry": "B3u (∥ a)", "relative_intensity": 0, "raman_active": false, "kinetic_energy": "O 92%", "motion": "turns BO₃ groups"}, {"frequency_cm-1": 315, "symmetry": "Ag", "relative_intensity": null, "raman_active": true, "kinetic_energy": "O 91%"}, {"frequency_cm-1": 318, "symmetry": "B1u (∥ c)", "relative_intensity": 2, "raman_active": false, "kinetic_energy": "O 56%, Ga 38%"}, {"frequency_cm-1": 335, "symmetry": "B3u (∥ a)", "relative_intensity": 7, "raman_active": false, "kinetic_energy": "Ga 72%, O 26%"}, {"frequency_cm-1": 346, "symmetry": "B2g", "relative_intensity": null, "raman_active": true, "kinetic_energy": "O 82%, B 17%", "motion": "shifts BO₃ groups"}, {"frequency_cm-1": 346, "symmetry": "B3g", "relative_intensity": null, "raman_active": true, "kinetic_energy": "O 97%", "motion": "turns BO₃ groups"}, {"frequency_cm-1": 362, "symmetry": "Au", "relative_intensity": null, "raman_active": false, "kinetic_energy": "O 91%", "motion": "turns BO₃ groups"}, {"frequency_cm-1": 366, "symmetry": "B1u (∥ c)", "relative_intensity": 14, "raman_active": false, "kinetic_energy": "Ga 46%, O 44%", "motion": "stretches Ga–O"}, {"frequency_cm-1": 378, "symmetry": "B2u (∥ b)", "relative_intensity": 0, "raman_active": false, "kinetic_energy": "O 97%", "motion": "turns BO₃ groups"}, {"frequency_cm-1": 379, "symmetry": "B1g", "relative_intensity": null, "raman_active": true, "kinetic_energy": "O 99%", "motion": "turns BO₃ groups"}, {"frequency_cm-1": 387, "symmetry": "Ag", "relative_intensity": null, "raman_active": true, "kinetic_energy": "O 99%"}, {"frequency_cm-1": 434, "symmetry": "B3u (∥ a)", "relative_intensity": 4, "raman_active": false, "kinetic_energy": "O 87%"}, {"frequency_cm-1": 458, "symmetry": "B2g", "relative_intensity": null, "raman_active": true, "kinetic_energy": "O 96%"}, {"frequency_cm-1": 472, "symmetry": "B1u (∥ c)", "relative_intensity": 5, "raman_active": false, "kinetic_energy": "O 94%"}, {"frequency_cm-1": 516, "symmetry": "Ag", "relative_intensity": null, "raman_active": true, "kinetic_energy": "O 99%", "motion": "stretches Ga–O"}, {"frequency_cm-1": 517, "symmetry": "B3g", "relative_intensity": null, "raman_active": true, "kinetic_energy": "O 99%", "motion": "stretches Ga–O"}, {"frequency_cm-1": 547, "symmetry": "B2g", "relative_intensity": null, "raman_active": true, "kinetic_energy": "O 95%", "motion": "stretches Ga–O"}, {"frequency_cm-1": 567, "symmetry": "B1u (∥ c)", "relative_intensity": 9, "raman_active": false, "kinetic_energy": "O 81%, Ga 17%", "motion": "stretches Ga–O"}, {"frequency_cm-1": 578, "symmetry": "B1g", "relative_intensity": null, "raman_active": true, "kinetic_energy": "O 97%", "motion": "stretches Ga–O"}, {"frequency_cm-1": 581, "symmetry": "Au", "relative_intensity": null, "raman_active": false, "kinetic_energy": "O 85%", "motion": "stretches Ga–O"}, {"frequency_cm-1": 601, "symmetry": "B3u (∥ a)", "relative_intensity": 5, "raman_active": false, "kinetic_energy": "O 81%, Ga 18%", "motion": "stretches Ga–O"}, {"frequency_cm-1": 601, "symmetry": "B2u (∥ b)", "relative_intensity": 14, "raman_active": false, "kinetic_energy": "O 84%", "motion": "stretches Ga–O"}, {"frequency_cm-1": 634, "symmetry": "B1u (∥ c)", "relative_intensity": 0, "raman_active": false, "kinetic_energy": "O 95%", "motion": "bends BO₃ groups"}, {"frequency_cm-1": 639, "symmetry": "B1g", "relative_intensity": null, "raman_active": true, "kinetic_energy": "O 93%", "motion": "bends BO₃ groups"}, {"frequency_cm-1": 648, "symmetry": "B3u (∥ a)", "relative_intensity": 1, "raman_active": false, "kinetic_energy": "O 80%, B 20%", "motion": "bends BO₃ groups"}, {"frequency_cm-1": 649, "symmetry": "B2g", "relative_intensity": null, "raman_active": true, "kinetic_energy": "O 89%", "motion": "bends BO₃ groups"}, {"frequency_cm-1": 650, "symmetry": "B2u (∥ b)", "relative_intensity": 0, "raman_active": false, "kinetic_energy": "O 93%", "motion": "bends BO₃ groups"}, {"frequency_cm-1": 652, "symmetry": "Ag", "relative_intensity": null, "raman_active": true, "kinetic_energy": "O 82%, B 18%", "motion": "bends BO₃ groups"}, {"frequency_cm-1": 667, "symmetry": "Au", "relative_intensity": null, "raman_active": false, "kinetic_energy": "O 92%", "motion": "bends BO₃ groups"}, {"frequency_cm-1": 680, "symmetry": "B3g", "relative_intensity": null, "raman_active": true, "kinetic_energy": "O 93%", "motion": "bends BO₃ groups"}, {"frequency_cm-1": 706, "symmetry": "Ag", "relative_intensity": null, "raman_active": true, "kinetic_energy": "B 70%, O 30%", "motion": "bends BO₃ groups"}, {"frequency_cm-1": 706, "symmetry": "B3u (∥ a)", "relative_intensity": 5, "raman_active": false, "kinetic_energy": "B 70%, O 30%", "motion": "bends BO₃ groups"}, {"frequency_cm-1": 724, "symmetry": "B1u (∥ c)", "relative_intensity": 3, "raman_active": false, "kinetic_energy": "B 79%, O 20%", "motion": "bends BO₃ groups"}, {"frequency_cm-1": 733, "symmetry": "B2g", "relative_intensity": null, "raman_active": true, "kinetic_energy": "B 73%, O 26%", "motion": "bends BO₃ groups"}, {"frequency_cm-1": 940, "symmetry": "B2g", "relative_intensity": null, "raman_active": true, "kinetic_energy": "O 100%", "motion": "stretches B–O symmetrically"}, {"frequency_cm-1": 946, "symmetry": "B3u (∥ a)", "relative_intensity": 0, "raman_active": false, "kinetic_energy": "O 99%", "motion": "stretches B–O symmetrically"}, {"frequency_cm-1": 953, "symmetry": "B1u (∥ c)", "relative_intensity": 0, "raman_active": false, "kinetic_energy": "O 100%", "motion": "stretches B–O symmetrically"}, {"frequency_cm-1": 954, "symmetry": "Ag", "relative_intensity": null, "raman_active": true, "kinetic_energy": "O 100%", "motion": "stretches B–O symmetrically"}, {"frequency_cm-1": 1224, "symmetry": "Au", "relative_intensity": null, "raman_active": false, "kinetic_energy": "B 74%, O 25%", "motion": "stretches B–O antisymmetrically"}, {"frequency_cm-1": 1226, "symmetry": "Ag", "relative_intensity": null, "raman_active": true, "kinetic_energy": "B 75%, O 25%", "motion": "stretches B–O antisymmetrically"}, {"frequency_cm-1": 1230, "symmetry": "B1g", "relative_intensity": null, "raman_active": true, "kinetic_energy": "B 74%, O 26%", "motion": "stretches B–O antisymmetrically"}, {"frequency_cm-1": 1233, "symmetry": "B3g", "relative_intensity": null, "raman_active": true, "kinetic_energy": "B 74%, O 26%", "motion": "stretches B–O antisymmetrically"}, {"frequency_cm-1": 1235, "symmetry": "B2u (∥ b)", "relative_intensity": 100, "raman_active": false, "kinetic_energy": "B 75%, O 25%", "motion": "stretches B–O antisymmetrically"}, {"frequency_cm-1": 1258, "symmetry": "B3u (∥ a)", "relative_intensity": 28, "raman_active": false, "kinetic_energy": "B 72%, O 27%", "motion": "stretches B–O antisymmetrically"}, {"frequency_cm-1": 1260, "symmetry": "B1u (∥ c)", "relative_intensity": 41, "raman_active": false, "kinetic_energy": "B 75%, O 24%", "motion": "stretches B–O antisymmetrically"}, {"frequency_cm-1": 1314, "symmetry": "B2g", "relative_intensity": null, "raman_active": true, "kinetic_energy": "B 71%, O 29%", "motion": "stretches B–O antisymmetrically"}]}, "ground_state": {"method": "r²SCAN", "program": "dft", "energy_above_hull_meV_per_atom": 0, "magnetic_order": "none"}, "notes_on_the_results": {"notes": ["The Born charges, as means over directions and each element's atoms, are 2.98 for Pb, 3.31 for Ga, 2.25 for B and −2.14 for O. A line's dipole needn't follow from the mean Born charges, since their principal values run from 0.52 to 3.45 for B and from −3.15 to −1.20 for O."]}, "run_times": {"this_property": ["r²SCAN DFPT Γ-point phonons, permittivity and Born charges with their ground state (28 atoms, 36 k-points, further k-points of its own for the field's response): 65 s on 16 vCPUs (AMD EPYC)."]}}